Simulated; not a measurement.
{"formula": "SrLa5Mg4", "space_group": "P4/mmm", "property": "electric field gradients and quadrupole couplings", "method": {"name": "r²SCAN", "program": "dft", "known_error": "In our tests on 74 crystals, none a known magnet or with a U, 83 quadrupole couplings lay typically 10% from the measured ones, but small ones can be far off, and in four salts with nearly degenerate d orbitals Fe's Mössbauer splittings were mostly 1.6 to 3 times too large."}, "notes": ["The remaining notes are on the crystal's structure and ground state.", "r²SCAN can give a metal moments that are too large, or that the real one lacks, and can choose the wrong order."], "caution": "Some of these results are doubtful; see the notes after them.", "values": {"sites": null}, "structure": {"cell": {"a": 3.997, "c": 21.663}, "sites": [["Sr", "1a", 0, 0, 0], ["La", "1d", 0.5, 0.5, 0.5], ["La", "2h", 0.5, 0.5, 0.1374], ["La", "2h", 0.5, 0.5, 0.3161], ["Mg", "2g", 0, 0, 0.2265], ["Mg", "2g", 0, 0, 0.4077]], "relaxed_in": "r²SCAN", "starting_structure": "a calculated one from the Alexandria database"}, "ground_state": {"method": "r²SCAN", "program": "dft", "energy_above_hull_meV_per_atom": 34, "magnetic_order": "antiferromagnetic"}, "notes_on_the_results": {"notes": ["The run for the nuclei lost most of the crystal's weak moments, so its values aren't those of the magnetic state.", "The gradients are for atoms at rest. Vzz is the tensor's principal value of largest size, in 10²¹ V/m², and η its asymmetry. C_Q is the size of eQVzz/h, for ¹³⁹La, which has spin 7/2 and Q = +206 mb (Stone, IAEA, INDC(NDS)-0833, 2021). A site's number counts its element's sites in the structure's order. None is given as a value, since a gradient at La didn't settle.", "At La1, Vzz = +0.59 along c and η = 0, so ¹³⁹La has C_Q = 2.92 MHz and its highest NQR line at 0.625 MHz. A coarser mesh of k-points changes it by 12%.", "The gradient at La2 didn't settle, since its Vzz of about −0.05 changes by 0.05 on a coarser mesh of k-points.", "At La3, Vzz = +2.50 along c and η = 0, so ¹³⁹La has C_Q = 12.5 MHz and its highest NQR line at 2.67 MHz.", "Vzz at other sites: Sr +0.31, Mg1 +0.25, Mg2 −0.03.", "At another element's site that isn't called unsure, a coarser mesh of k-points may change the gradient by up to a quarter, or by 0.04 × 10²¹ V/m² where it is small."]}, "run_times": {"this_property": ["r²SCAN single point with electric field gradients, 2 runs (20 atoms, spin-polarised): 3.2 min (162 k-points) and 4.5 min (256 k-points) on 16 vCPUs (AMD EPYC)."]}}